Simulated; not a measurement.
{"formula": "KAgPO4", "space_group": "Pna2_1", "property": "electric field gradients and quadrupole couplings", "method": {"name": "r²SCAN", "program": "dft", "known_error": "In our tests on 74 crystals, none a known magnet or with a U, 83 quadrupole couplings lay typically 10% from the measured ones, but small ones can be far off, and in four salts with nearly degenerate d orbitals Fe's Mössbauer splittings were mostly 1.6 to 3 times too large."}, "notes": ["The gradients are for atoms at rest. Vzz is the tensor's principal value of largest size. A coupling is the size of eQVzz/h, for the isotope's tabulated quadrupole moment Q (Stone, IAEA, INDC(NDS)-0833, 2021). A site's number counts its element's sites in the structure's order.", "The gradients are those of the magnetic state, whose order, uneven filling of the orbitals or slight distortion can give a site a gradient or an asymmetry that the structure's symmetry forbids. Where it makes a site's atoms differ, the largest is given. An NQR line leaves out the hyperfine field of that order, which would split it.", "The remaining notes are on the crystal's structure and ground state.", "r²SCAN can choose the wrong magnetic order, or give one to a crystal that really has none."], "caution": "Some of these results are doubtful; see the notes after them.", "structure": {"cell": {"a": 8.574, "b": 8.916, "c": 5.517}, "sites": [["K", "4a", 0.0113, 0.2122, 0], ["Ag", "4a", 0.1632, 0.4484, 0.4494], ["P", "4a", 0.2306, 0.5486, 0.9712], ["O", "4a", 0.0691, 0.5284, 0.1152], ["O", "4a", 0.1512, 0.0363, 0.6799], ["O", "4a", 0.2331, 0.6928, 0.8273], ["O", "4a", 0.25, 0.4104, 0.8036]], "relaxed_in": "r²SCAN", "starting_structure": "a guess, made by putting other elements into another crystal's structure, and relaxing or resizing it with learned potentials"}, "values": {"sites": {"K": {"Vzz_1e21_V_per_m2": 1.95, "asymmetry": 0.56, "Vzz_axis": "at 79° to its shortest bond (to O)", "isotope": "39K", "quadrupole_coupling_size_MHz": 2.84, "highest_NQR_line_MHz": 1.49}, "Ag": {"Vzz_1e21_V_per_m2": 6.58, "asymmetry": 0.66}, "P": {"Vzz_1e21_V_per_m2": 3.6, "asymmetry": 0.72}, "O1": {"Vzz_1e21_V_per_m2": -12.2, "asymmetry": 0.25, "isotope": "17O", "quadrupole_coupling_size_MHz": 7.54, "highest_NQR_line_MHz": 2.23}, "O2": {"Vzz_1e21_V_per_m2": -7.36, "asymmetry": 0.67, "isotope": "17O", "quadrupole_coupling_size_MHz": 4.56, "highest_NQR_line_MHz": 1.27}, "O3": {"Vzz_1e21_V_per_m2": 7.37, "asymmetry": 0.46, "isotope": "17O", "quadrupole_coupling_size_MHz": 4.56, "highest_NQR_line_MHz": 1.32}, "O4": {"Vzz_1e21_V_per_m2": 8.26, "asymmetry": 0.9, "isotope": "17O", "quadrupole_coupling_size_MHz": 5.11, "highest_NQR_line_MHz": 1.37}}}, "ground_state": {"method": "r²SCAN", "program": "dft", "energy_above_hull_meV_per_atom": 11, "magnetic_order": "antiferromagnetic"}, "notes_on_the_results": {"notes": ["Where the asymmetry is near 1, Vzz's sign and axis say little.", "The remaining notes are on the crystal's structure and ground state.", "In r²SCAN, a gap as narrow as this crystal's is often half the real one, or less."]}, "run_times": {"this_property": ["r²SCAN single point with electric field gradients (28 atoms, 90 k-points, spin-polarised): 2.1 min on 16 vCPUs (Intel Xeon)."]}}